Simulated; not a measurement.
{"subject": "Si with C on 0.463% of the Si sites (2.3×10²⁰ cm⁻³)", "series": ["Dopants on 0.463% of the Si sites of Si (2.3×10²⁰ cm⁻³)", "C in Si"], "host": {"name": "Si", "space_group": "Fd-3m", "conventional_vectors_ang": {"a": [5.444, 0.0, 0.0], "b": [0.0, 5.444, 0.0], "c": [0.0, 0.0, 5.444]}, "about": "Its lattice was relaxed beforehand in our DFT code, with r²SCAN.", "conduction_edge_at": "0.83 of the way from Γ to X", "valence_edge_at": "Γ"}, "cell": {"about": "One neutral dopant in a periodic cell with the undoped lattice, so the dopants form an ordered array, all of them substitutional, with no pairs, clusters or compensating defects. It doesn't show whether so much can be dissolved, or how much of it would be active in a real sample. In particular, one neutral dopant can't form a negative DX centre by taking another's electron.", "formula": "Si215C", "nearest_dopants_apart_ang": 16.3, "vectors_ang": [[16.333, 0.0, 0.0], [0.0, 16.333, 0.0], [0.0, 0.0, 16.333]]}, "structure": {"method": "r²SCAN in VASP 6.6.1 (our patched build), on a k-mesh of 3×3×3, through Γ, with our own optimiser. PBEsol first relaxed 6 starts with no symmetry in a cell of 64 atoms: the dopant on its site, with its neighbours moved out or in, with a bond broken in either of two ways, and shaken. r²SCAN then relaxed the lowest few there, each with the symmetry that it nearly had, and the best once more with no symmetry and a bond stretched. The lowest, and up to three others that might be lower at this concentration, were then relaxed in this cell. A form with less symmetry is taken only if it's lower by about 0.03 eV. In r²SCAN, a dopant whose valence differs from the replaced atom's began with a moment, and unless one is given lost it, or was lower without it. A hybrid's own relaxation, which wasn't run, might trap a carrier that this leaves free.", "site": "Si site, beside 4 Si", "point_group": "-43m", "keeps_the_site's_symmetry": true, "dopant's_move_ang": 0.0, "bonds_ang": ["Si 2.017", "Si 2.017", "Si 2.017", "Si 2.017"], "the_replaced_atom's_bonds_ang": ["Si 2.357", "Si 2.357", "Si 2.357", "Si 2.357"], "atoms_near_the_dopant_ang": ["C 0.000 0.000 0.000", "Si -1.165 -1.165 -1.165", "Si -1.165 1.165 1.165", "Si 1.165 -1.165 1.165", "Si 1.165 1.165 -1.165", "Si 0.007 2.650 2.650", "Si -0.007 2.650 -2.650", "Si -0.007 -2.650 2.650", "Si 0.007 -2.650 -2.650", "Si 2.650 0.007 2.650", "Si 2.650 -0.007 -2.650", "Si 2.650 2.650 0.007", "Si 2.650 -2.650 -0.007", "Si -2.650 -0.007 2.650", "Si -2.650 0.007 -2.650", "Si -2.650 2.650 -0.007", "Si -2.650 -2.650 0.007"]}, "lattice_strain": {"method": "r²SCAN in VASP 6.6.1 (our patched build): the doped cell's stress, less the undoped cell's and corrected for the plane waves' cutoff and the forces left on its atoms, over the host's stiffness. This is the strain that would free the cell, to first order, averaged over the dopant's orientations. It includes the free carriers' own effect. The bands below are at the undoped lattice, and the gap's further change is the undoped host's under this strain, in r²SCAN.", "known_error": "Against measured lattices, for 17 dopants in Si, Ge, diamond, GaAs, GaSb and two oxides, the median error in the strain over the dopants' density was 0.25 Å³, or 9%, with every sign right, which passed our check. In those oxides, Nb's in SrTiO₃ was 1% too large, and Sn's in In₂O₃ 37% too small. It has no layered host.", "mean_linear_strain_percent": -0.19, "linear_strain_over_the_dopants'_density_ang3": -8.29, "gap's_further_change_eV": -0.01}, "bands": {"method": "Each method is a self-consistent run in VASP 6.6.1 (our patched build) on the structure above, with a Gaussian smearing of 0.08 eV and no spin–orbit coupling. Our own script unfolds its orbitals by projecting them on the host's Bloch states. A doped cell's band edge is where most of the weight of the host's edge state has gone, so the dopant's own states may lie in the gap beyond it. Where the dopant splits degenerate states, an edge or valley is the mean of those that fold onto one k-point of the cell. Changes are from the same cell with no dopant, and an edge's own shift is against the mean potential at the cores of the host's atoms beyond the dopant's neighbours. A share on an atom is that of the weight within all the atoms' spheres. Carriers count as free where over half of their orbital (or 35%, if that gives a whole number of them) lies on the host's few states nearest the edge, or nearly all on its nearest dozen, and the edge itself holds some. Two filled orbitals that share one such state evenly count as one. The plane waves reach 430 eV, with the PAW files C_GW and Si_GW. The array folds host states near the conduction edge onto each other, and the dopant's self-consistent potential mixes them. The scattering potential is the root-mean-square matrix element between those that first become nearly level, about 0.00 eV from the edge and 0.39 Å⁻¹ apart, times the cell's volume. Where a second band is nearly level at the same wavevector, the mean includes the element with it too, which may be zero by symmetry. In the Born approximation the rate of scattering between them goes as its square. It isn't a mobility, and says nothing of scattering between other states. It's left out where the dopant mixes them strongly with further levels.", "known_error": "For 11 isovalent dopants in tetrahedral hosts and In₂O₃, HSE06's change of gap, with the lattice free, always had the measured sign, and a median error of 0.02 eV, or 18% (15 to 34% in the meta-GGAs). It missed our check on the differences between one host's dopants. In our tests on F in ZnO and Al in Si, a cutoff of 620 eV with finer grids moved the meta-GGAs' change of gap, Fermi level and mass by at most 1%. For Al in 54 atoms of Si, a finer k-mesh moved HSE06's by 3%, 1% and under 1%. The array's shape matters. For 147 dopants in two shapes of cell, scaled to one concentration, r²SCAN's change of gap differed by a median of 0.012 eV (28% of it), and for one in ten by over 0.04 eV, or more than its own size.", "r²SCAN, a meta-GGA": {"k_mesh": "3×3×3, through Γ", "spin": "It was run without spin.", "outcome": "It gives no free carriers.", "undoped_gap_eV": 0.779, "gap_change_eV": 0.003, "conduction_edge": {"shift_eV": 0.003, "weight_kept_percent": 99, "on_the_dopant_percent": 0.4}, "valence_edge": {"shift_eV": 0.0, "weight_kept_percent": 98, "on_the_dopant_percent": 0.4}, "gap_between_the_cell's_filled_and_empty_bands_at_the_k_points_run_eV": 0.774, "conduction_band_at_the_level_that_one_electron_for_each_dopant_would_reach": {"slope_over_the_undoped_band's": 0.97, "at_each_pair_of_k_points": [0.96, 0.98], "with_only_the_seven_nearest_put_down_to_the_array": 0.97, "with_the_array's_own_slowing": 0.98, "weight_kept_percent": 98, "on_the_dopant_percent": 1.0, "mostly_in_its_shell": "s", "on_the_replaced_atom_when_undoped_percent": 0.5}, "scattering_potential_for_electrons_eV_ang3": 32.0}, "TASK, a meta-GGA made for band gaps": {"k_mesh": "3×3×3, through Γ", "spin": "It was run without spin.", "outcome": "It gives no free carriers.", "undoped_gap_eV": 1.024, "gap_change_eV": 0.003, "conduction_edge": {"shift_eV": 0.002, "weight_kept_percent": 98, "on_the_dopant_percent": 0.5}, "valence_edge": {"shift_eV": -0.001, "weight_kept_percent": 99, "on_the_dopant_percent": 0.4}, "gap_between_the_cell's_filled_and_empty_bands_at_the_k_points_run_eV": 1.018, "conduction_band_at_the_level_that_one_electron_for_each_dopant_would_reach": {"slope_over_the_undoped_band's": 0.98, "at_each_pair_of_k_points": [0.98, 0.98], "with_only_the_seven_nearest_put_down_to_the_array": 0.98, "with_the_array's_own_slowing": 0.98, "weight_kept_percent": 97, "on_the_dopant_percent": 1.0, "mostly_in_its_shell": "s", "on_the_replaced_atom_when_undoped_percent": 0.5}, "scattering_potential_for_electrons_eV_ang3": 42.0}, "LAK, a meta-GGA made for gaps and bonding": {"k_mesh": "3×3×3, through Γ", "spin": "It was run without spin.", "outcome": "It gives no free carriers.", "undoped_gap_eV": 1.137, "gap_change_eV": 0.002, "conduction_edge": {"shift_eV": 0.003, "weight_kept_percent": 99, "on_the_dopant_percent": 0.4}, "valence_edge": {"shift_eV": 0.0, "weight_kept_percent": 99, "on_the_dopant_percent": 0.4}, "gap_between_the_cell's_filled_and_empty_bands_at_the_k_points_run_eV": 1.131, "conduction_band_at_the_level_that_one_electron_for_each_dopant_would_reach": {"slope_over_the_undoped_band's": 0.98, "at_each_pair_of_k_points": [0.98, 0.98], "with_only_the_seven_nearest_put_down_to_the_array": 0.98, "with_the_array's_own_slowing": 0.98, "weight_kept_percent": 97, "on_the_dopant_percent": 0.9, "mostly_in_its_shell": "s", "on_the_replaced_atom_when_undoped_percent": 0.5}, "scattering_potential_for_electrons_eV_ang3": 32.0}, "no_result": {"HSE06": "It wasn't run in this cell."}, "agreement": "The methods agree on the number of free carriers. At the undoped lattice the gap changes by no more than 0.01 eV in r²SCAN, TASK and LAK."}, "run_times": ["PBEsol relaxation of a doped cell in VASP, 6 runs (64 atoms): 235 to 425 s each on 8 vCPUs (AMD EPYC).", "r²SCAN relaxation of a doped cell in VASP (64 atoms): 669 s on 16 vCPUs (AMD EPYC).", "r²SCAN relaxation of a doped cell in VASP, 3 runs (64 to 216 atoms): 1,366 to 5,320 s each on 32 vCPUs (AMD EPYC).", "r²SCAN bands of the doped cell in VASP (216 atoms): 3,433 s on 32 vCPUs (AMD EPYC).", "r²SCAN bands of the undoped cell in VASP (216 atoms): 2,978 s on 32 vCPUs (AMD EPYC).", "TASK bands of the doped cell in VASP (216 atoms): 2,740 s on 32 vCPUs (AMD EPYC).", "TASK bands of the undoped cell in VASP (216 atoms): 1,827 s on 32 vCPUs (AMD EPYC).", "LAK bands of the doped cell in VASP (216 atoms): 1,715 s on 32 vCPUs (AMD EPYC).", "LAK bands of the undoped cell in VASP (216 atoms): 1,533 s on 32 vCPUs (Intel Xeon).", "r²SCAN stress of the doped cell in VASP (216 atoms): 4,430 s on 32 vCPUs (AMD EPYC).", "r²SCAN stress of the undoped cell in VASP (216 atoms): 4,158 s on 32 vCPUs (AMD EPYC)."]}